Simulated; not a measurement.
{"formula": "Sc12Ni5Sn", "space_group": "Immm", "property": "a calculation that gave no result", "of": {"calculation": "magnetocrystalline anisotropy", "settings": {"functional": "r2SCAN", "self-consistent": false}}, "method": {"name": "magnetocrystalline anisotropy, for the crystal as relaxed in r²SCAN", "program": "dft"}, "caution": "The crystal's structure or ground state is in some doubt; see the notes after the results.", "structure": {"cell": {"a": 8.714, "b": 8.816, "c": 9.233}, "sites": [["Sc", "8l", 0, 0.1966, 0.217], ["Sc", "8m", 0.3013, 0, 0.3224], ["Sc", "8n", 0.2878, 0.1822, 0], ["Ni", "2a", 0, 0, 0], ["Ni", "4g", 0, 0.358, 0], ["Ni", "4j", 0.5, 0, 0.1284], ["Sn", "2c", 0.5, 0.5, 0]], "relaxed_in": "r²SCAN", "starting_structure": "a calculated one from the Alexandria database"}, "ground_state": {"method": "r²SCAN", "program": "dft", "energy_above_hull_meV_per_atom": 0, "magnetic_order": "ferromagnetic", "kind_of_order_is_decided_in_this_method": false}, "notes_on_the_results": {"notes": ["The anisotropy is not settled, since the spins' response to spin–orbit coupling could not be solved.", "The remaining notes are on the crystal's structure and ground state.", "The magnetic order is undecided, since the lowest states are too close to rank with confidence. DFT often gives a metal weak moments that the real one lacks, so this one's may not be real."]}, "run_times": {"this_calculation": ["r²SCAN single point with force-theorem magnetic anisotropy, stopped by an error (18 atoms, 108 k-points, spin-polarised): 88 s on 16 vCPUs (AMD EPYC)."]}}